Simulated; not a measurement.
{"material": "A free film of wurtzite (P6₃mc) ZnO with (11-20) faces, 10 layers of cations thick, at its crystal's own lattice, with 1 × (3 O replaced by 2 N) on each face of the cell", "series": ["A free film of wurtzite (P6₃mc) ZnO with (11-20) faces, 10 layers of cations thick, at its crystal's own lattice, with both faces ended alike. What changes is the ending."], "method": "Plane-wave PAW DFT in VASP 6.6.1, with static nuclei and a 600 eV cutoff, on a neutral periodic film of Zn20O14N4 with 14 Å of vacuum and a dipole correction. It was cut from the crystal's r²SCAN+rVV10 structure (indexed on a cell of 3.231, 3.231 and 5.200 Å at 90.0°, 90.0° and 120.0°), with a face of 5.200 × 5.596 Å at 90.0°. Energies are on a 2×3 k-mesh that is shifted off Γ. Levels are on a 4×4 one with Γ, which can miss a band's edge, and so are HSE06's energies, as differences from r²SCAN+rVV10's. One-shot HSE06 is HSE06's energy and levels on r²SCAN+rVV10's orbitals, without self-consistency. There is no vibrational energy, substrate or electrode. The learned potential PET-MAD, with an electrostatic term of ours, relaxed 654 arrangements of a face on 2 cuts of the crystal, with the inside held, and then 52 whole films. With its steps, r²SCAN+rVV10 relaxed 1 structure. No larger cell was searched, and no other phase unless the film fell into it. Every atom was free, with no symmetry. The other functionals' values are single points on that structure and on its crystal's. By our own marks, a film keeps its phase if at most a twentieth of its middle layers' bonds break, as few are new, and as vectors they lie within 0.28 Å of the crystal's on average. A bond that moves by over 1.2 Å counts as broken.", "known_errors": ["We have no measured energy for this sort of ending.", "The crystals' ionisation energies in HSE06, one-shot or self-consistent, against 9 from photoemission on oxides and GaN: 7% off on average (our mark is 10%), and 3 are too large in size; the changes between them are 71% off (mark 50%), and 24 of 27 go the right way. This missed our marks.", "A search with twice the effort, from another seed, found a lower form, by over 0.02 J/m², in 3 of 34 films with an ending or moved ions that keep their phase. The largest gain was 0.09 J/m², or 8% of their mean surface energy.", "The records give the forms so found, but a film with no such start may have missed as much.", "In PBEsol, Quantum ESPRESSO's energies for each area differ from VASP's by 1.1% on average, in 82 of our bare films.", "On average over the 27 of our bare ZnO films that had both, one-shot HSE06 differs from self-consistent HSE06 by 0.4% in the energy for each area, +0.32 eV (+5.0%) in the ionisation energy and +0.09 eV (+3.4%) in the gap."], "thickness_at_the_crystal's_density_nm": 1.62, "r²SCAN+rVV10_phase": "Of the 48 bonds that its middle has as cut, it has broken 0, and it has made 0 new. As vectors they lie 0.07 Å from the crystal's. The coordination there is 4.0. So it keeps its phase.", "energies": {"about": "The film's energy over that of its crystal and the gases, for the area of its two faces, so it's their mean. The cell takes up 4 NH3 and gives off 6 H2O, as free molecules at 0 K.", "surface_energy_J_per_m2": {"r²SCAN+rVV10": 3.973, "r²SCAN": 3.746, "PBEsol": 3.224, "LDA": 3.623, "one-shot HSE06": 3.532, "spread_as_percent_of_the_main_value": 19}, "the_compound's_usual_phase": "wurtzite (P6₃mc)", "the_film's_energy_over_that_phase's_crystal_and_the_gases_meV_per_cation": {"r²SCAN+rVV10": 721.5, "r²SCAN": 680.3, "PBEsol": 585.6, "LDA": 657.9, "one-shot HSE06": 641.5}, "coverage": "3.44 × (3 O replaced by 2 N) per nm²", "energy_of_the_change_from_the_bare_film_eV": {"for": "each (3 O replaced by 2 N)", "r²SCAN+rVV10": 4.764, "r²SCAN": 4.687, "PBEsol": 3.955, "LDA": 4.366, "one-shot HSE06": 4.527, "methods_agree_on_the_sign": "yes"}}, "r²SCAN+rVV10_stress": {"about": "The film's stress beyond its crystal's, as the mean of its two faces. It's positive where a face would shrink, and x is along the cell's first axis.", "surface_stress_N_per_m": {"xx": -2.65, "yy": -1.53, "xy": -0.52}}, "r²SCAN+rVV10_polarisation": {"cations'_mean_shift_against_the_anions_along_x_y_and_the_normal_A": {"in_the_crystal": [0.624, 0.0, 0.0], "in_the_film's_middle": [0.624, 0.009, 0.0]}, "about_that_shift": "The film's is the crystal's, plus the mean change in each middle cation's offset from the centre of the 5 anions that are its nearest in the unstrained crystal.", "that_shift_in_the_middle_along_the_crystal's_as_percent_of_it": 100}, "levels_eV": {"the_top's_vacuum_over_the_bottom's": {"r²SCAN+rVV10": -0.01, "r²SCAN": -0.01, "PBEsol": -0.01, "LDA": -0.01}, "about_the_edges": "Against the vacuum beside each face. The film's own edges are its last filled and first empty levels, wherever in the film they lie. The crystal's edges are those of the bulk, placed by the mean potential at the middle layers' cations, so they leave out surface states and confinement.", "the_film's_own_edges": {"r²SCAN+rVV10": {"top": {"ionisation_energy": 5.19, "electron_affinity": 4.12}, "bottom": {"ionisation_energy": 5.19, "electron_affinity": 4.13}, "gap": 1.06}, "one-shot HSE06": {"top": {"ionisation_energy": 6.06, "electron_affinity": 3.85}, "bottom": {"ionisation_energy": 6.06, "electron_affinity": 3.86}, "gap": 2.2}}, "the_crystal's_edges": {"r²SCAN+rVV10": {"top": {"ionisation_energy": 5.44, "electron_affinity": 4.26}, "bottom": {"ionisation_energy": 5.45, "electron_affinity": 4.27}, "gap": 1.19}, "one-shot HSE06": {"top": {"ionisation_energy": 6.51, "electron_affinity": 3.93}, "bottom": {"ionisation_energy": 6.51, "electron_affinity": 3.93}, "gap": 2.58}}, "change_in_the_crystal's_ionisation_energy_from_the_bare_film_as_the_faces'_mean": {"r²SCAN+rVV10": -0.8, "one-shot HSE06": -0.8, "methods_agree_on_the_sign": "yes"}}, "r²SCAN+rVV10_structure": {"about": "Coordinations are Hoppe's effective ones, with their weighted bond lengths. An anion's charge is Bader's, with its hydrogens'. A face's anions are those down to 1.2 Å under its outer layer of cations.", "space_group_within_0.05_A": "Pc", "its_cut_leaves_two_like_faces": true, "the_crystal": {"coordination": 4.0, "bond_A": 1.969, "bader_charge_e": 1.27, "anions": ["2 O on 4 cations at 1.97 Å, -1.27 e"]}, "layers_of_cations_from_the_top": {"coordination": [2.0, 3.0, 4.0, 4.0, 4.0, 4.0, 4.0, 4.0, 3.0, 2.0], "bond_A": [1.796, 1.933, 1.985, 1.971, 1.969, 1.969, 1.971, 1.985, 1.933, 1.796], "bader_charge_e": [0.96, 1.09, 1.22, 1.26, 1.27, 1.27, 1.26, 1.22, 1.09, 0.96]}, "spacings_between_them_A": [1.531, 1.438, 1.676, 1.585, 1.635, 1.586, 1.676, 1.439, 1.531], "their_changes_from_the_crystal's_percent": [-5.2, -11.0, 3.8, -1.9, 1.2, -1.8, 3.7, -10.9, -5.2], "each_face's_anions_and_any_foreign_ones_inside": {"top": ["1 O on 2 cations at 1.80 Å, -1.14 e"], "bottom": ["1 O on 2 cations at 1.80 Å, -1.14 e"], "inside": ["4 N on 4 cations at 1.91 Å, -1.43 e"]}, "cell_A": [[5.2, 0.0, 0.0], [0.0, 5.596, 0.0], [0.0, 0.0, 29.6]], "fractional_positions": {"O": "0.4017 0.8188 0.7631; 0.3810 0.8264 0.6391; 0.8741 0.1660 0.6330; 0.8794 0.6681 0.5833; 0.3787 0.3305 0.5812; 0.3792 0.8299 0.5284; 0.8776 0.1649 0.5255; 0.8777 0.6649 0.4745; 0.3793 0.3299 0.4716; 0.3791 0.8305 0.4188; 0.8798 0.1680 0.4168; 0.8748 0.6659 0.3670; 0.3817 0.3263 0.3609; 0.4023 0.3189 0.2369", "Zn": "0.0873 0.7434 0.7412; 0.4241 0.1031 0.7350; 0.5164 0.6455 0.6935; 0.0112 0.3664 0.6793; 0.9981 0.8354 0.6388; 0.4933 0.1649 0.6369; 0.4983 0.6655 0.5837; 0.9991 0.3361 0.5787; 0.9991 0.8331 0.5288; 0.4978 0.1640 0.5265; 0.4979 0.6639 0.4735; 0.9993 0.3332 0.4713; 0.9996 0.8360 0.4213; 0.4987 0.1654 0.4164; 0.4940 0.6649 0.3632; 0.9988 0.3353 0.3613; 0.0120 0.8663 0.3207; 0.5171 0.1454 0.3066; 0.4249 0.6032 0.2650; 0.0880 0.2436 0.2588", "N": "0.8766 0.6781 0.6948; 0.3729 0.3282 0.6931; 0.3737 0.8281 0.3069; 0.8774 0.1780 0.3052"}}, "run_times": ["a crystal's r²SCAN+rVV10 relaxation in VASP, with steps from PET-MAD (4 atoms): 283 s on 8 vCPUs (AMD EPYC).", "a search of the faces with the learned potential PET-MAD, 6 runs (38 to 40 atoms): 104 to 261 s each on 16 vCPUs (AMD EPYC, Intel Xeon).", "a film's r²SCAN+rVV10 relaxation in VASP, with steps from PET-MAD, 2 runs (38 to 40 atoms): 1,632 to 1,732 s each on 16 vCPUs (AMD EPYC).", "relaxations with the learned potential PET-MAD, 2 runs (38 atoms): 12 to 36 s each on 8 vCPUs (AMD EPYC, Intel Xeon).", "a film's single points in VASP, in r²SCAN+rVV10, r²SCAN, PBEsol and the LDA, with Bader's charges by critic2, 2 runs (38 to 40 atoms): 843 to 1,095 s each on 16 vCPUs (AMD EPYC, Intel Xeon).", "a film's one-shot HSE06 single point in VASP, after one in r²SCAN+rVV10, 2 runs (38 to 40 atoms): 1,879 to 2,034 s each on 16 vCPUs (AMD EPYC).", "a crystal's single points in VASP, in r²SCAN+rVV10, r²SCAN, PBEsol and the LDA, with Bader's charges by critic2, 2 runs (4 atoms): 226 to 258 s each on 8 vCPUs (AMD EPYC, Intel Xeon).", "a crystal's one-shot HSE06 single point in VASP, after one in r²SCAN+rVV10, 2 runs (4 atoms): 329 to 370 s each on 8 vCPUs (AMD EPYC, Intel Xeon).", "a molecule's r²SCAN+rVV10 relaxation in VASP, and its single points in the other functionals, 2 runs (3 to 4 atoms): 344 to 457 s each on 16 vCPUs (AMD EPYC, Intel Xeon)."]}